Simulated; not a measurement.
{"formula": "LaYCu2O2S2", "space_group": "P4mm", "property": "dielectric response", "method": {"name": "r²SCAN perturbation theory, at 0 K", "program": "dft"}, "notes": ["Our six compounds of Cu had electronic permittivities 15 to 38% too high.", "The indices and the reflectance, at normal incidence, hold well below the gap and above the vibrations, and the polarisability is by Clausius and Mossotti's relation. A single permittivity is a mean over directions, and the single index and the reflectance follow from the mean electronic permittivity. The principal indices are listed lowest first, and the birefringence is their spread.", "Tensors have x along a and y in the plane of a and b, and a Born tensor is that of the atom at its site's listed position, with a row for each direction of the field. An element's sites are numbered in the structure's order.", "The listed frequencies are harmonic, at Γ and transverse, with each degenerate set given once. Stability away from Γ wasn't calculated.", "The static permittivity is for a cell that keeps its shape, so it leaves out any part from a piezoelectric strain.", "The remaining notes are on the crystal's structure and ground state.", "r²SCAN binds monovalent Cu in oxides too weakly against divalent Cu and the metal, by about 0.1 eV for each Cu atom in our test against measurement. So it makes Cu₂O unstable against CuO and Cu, though the real one is stable.", "r²SCAN puts Cu's and Ag's filled d levels too high, so such a compound's gap is typically 0.6 to 1.1 eV too narrow, and can close."], "caution": "Some of these results are doubtful; see the notes after them.", "values": {"static_permittivity": 21.1, "electronic_permittivity": 6.6, "ionic_permittivity": 14.5, "refractive_index": 2.57, "principal_refractive_indices": [2.421, 2.64, 2.64], "birefringence": 0.219, "reflectance_below_the_gap": 0.193, "electronic_polarisability_Å3_per_formula_unit": 19.9, "static_permittivity_tensor": [[24.3, 0, 0], [0, 24.3, 0], [0, 0, 14.9]], "electronic_permittivity_tensor": [[6.97, 0, 0], [0, 6.97, 0], [0, 0, 5.86]], "born_charges_e": [{"site": "La", "mean": 4.51, "tensor": [[4.44, 0, 0], [0, 4.44, 0], [0, 0, 4.65]]}, {"site": "Y", "mean": 4.45, "tensor": [[4.48, 0, 0], [0, 4.48, 0], [0, 0, 4.39]]}, {"site": "Cu", "mean": 0.74, "tensor": [[0.98, 0, 0], [0, 0.88, 0], [0, 0, 0.35]]}, {"site": "O", "mean": -3.05, "tensor": [[-3.04, 0, 0], [0, -2.91, 0], [0, 0, -3.2]]}, {"site": "S1", "mean": -2.1, "tensor": [[-2.36, 0, 0], [0, -2.36, 0], [0, 0, -1.59]]}, {"site": "S2", "mean": -2.24, "tensor": [[-2.48, 0, 0], [0, -2.48, 0], [0, 0, -1.75]]}], "infrared_active_frequencies_cm-1": [56, 74, 103, 129, 149, 180, 225, 226, 290, 346, 487, 504], "permittivity_that_each_adds": [1.51, 0.69, 0.41, 1.81, 4.76, 1.88, 0.0, 0.0, 0.0, 2.76, 0.72, 0.01], "other_optical_frequencies_cm-1": [86, 336], "highest_polar_longitudinal_frequency_cm-1": 578}, "structure": {"cell": {"a": 3.898, "c": 8.435}, "sites": [["La", "1a", 0, 0, 0], ["Y", "1b", 0.5, 0.5, 0.285], ["Cu", "2c", 0.5, 0, 0.6387], ["O", "2c", 0.5, 0, 0.1568], ["S", "1a", 0, 0, 0.4778], ["S", "1b", 0.5, 0.5, 0.8089]], "relaxed_in": "r²SCAN", "starting_structure": "a calculated one from the Open Quantum Materials Database"}, "ground_state": {"method": "r²SCAN", "program": "dft", "energy_above_hull_meV_per_atom": 29, "magnetic_order": "none"}, "notes_on_the_results": {"notes": ["The k-mesh may be coarse for the vibrations. It wasn't refined further, since a small error in their forces would change the static permittivity by under 4%.", "Of the 14.5 that the ions add to the mean permittivity, 4.76 comes from the vibration at 149 cm⁻¹ (kinetic energy 62% S, 21% La and 11% Cu), 2.76 from that at 346 cm⁻¹ (88% O) and 1.88 from that at 180 cm⁻¹ (79% S and 13% Cu). The lowest vibration that adds 0.1 or more is at 56 cm⁻¹ (57% Cu, 18% Y and 17% La), and adds 1.51. The polar vibrations' mean frequency, weighted by what each adds and taken over inverse squares, is 118 cm⁻¹.", "The lowest optical vibration's kinetic energy is 57% Cu, 18% Y and 17% La, and the highest one's 99% O."], "on_the_method": {"known_error": "In our tests against measurements, in r²SCAN, electronic permittivities over 5, in transition metals' compounds, were typically 16% too high (12 crystals), and static ones from 20 to 40 were 16% off (20, mostly measured at room temperature)."}}, "run_times": {"this_property": ["r²SCAN DFPT Γ-point phonons, permittivity and Born charges with their ground state (8 atoms, 128 k-points, further k-points of its own for the field's response): 40 s on 16 vCPUs (Intel Xeon)."]}}